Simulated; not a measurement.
{"formula": "FeP2O6", "space_group": "C2/c", "property": "surface energy and band edges", "of": {"face": "(0 0 1)", "terminations": ["2 O, with O at 0.20 Å and P at 0.57 Å beneath it as cut", "2 O, with O at 0.24 Å and P at 0.38 Å beneath it as cut"]}, "method": {"name": "r²SCAN+U (U = 2.5 eV on Fe) on a slab", "program": "dft"}, "notes": ["The cut breaks 8.0 Fe–O (2.03 to 2.18 Å) and 4.0 P–O (1.60 Å) bonds per nm², for the two new faces together.", "The slab's two sides differ, so its energy and stress are their means, and any pair of numbers is in the order of the terminations.", "In the slab, the orbitals that have a U started from the crystal's own filling. The free atoms were slightly shaken. The outer ions' other fillings weren't searched, and one may lie lower.", "The slab is bare and stoichiometric. A learned potential (PET-OMat) chose its cut and starting positions, from which r²SCAN+U relaxed it, with its middle held.", "The remaining notes are on the crystal's structure and ground state.", "In our tests on oxides, the gap in r²SCAN with a U missed measured ones by 0.5 eV on average, and was about as often too wide as too narrow.", "r²SCAN+U can choose the wrong magnetic order, or give one to a crystal that really has none."], "caution": "Some of these results are doubtful; see the notes after them.", "values": {"mean_surface_energy_J_per_m2": null, "ionisation_energy_eV": null, "electron_affinity_eV": null}, "structure": {"cell": {"a": 11.972, "b": 8.397, "c": 9.97, "beta": 118.84}, "sites": [["Fe", "4c", 0.25, 0.25, 0], ["Fe", "4e", 0, 0.5501, 0.25], ["P", "8f", 0.0108, 0.2352, 0.4779], ["P", "8f", 0.1942, 0.0056, 0.6974], ["O", "8f", 0.0371, 0.3744, 0.4083], ["O", "8f", 0.0452, 0.2591, 0.9166], ["O", "8f", 0.0777, 0.113, 0.1548], ["O", "8f", 0.1401, 0.1362, 0.5644], ["O", "8f", 0.2029, 0.4197, 0.8187], ["O", "8f", 0.2273, 0.077, 0.8471]], "relaxed_in": "r²SCAN+U (U = 2.5 eV on Fe)", "starting_structure": "a measured one from the Crystallography Open Database", "slab": {"atoms": 144, "thickness_A": 17.5, "surface_cell": {"a": 8.4, "b": 11.97, "gamma": 90.0}}}, "ground_state": {"method": "r²SCAN+U", "program": "dft", "energy_above_hull_meV_per_atom": 0, "magnetic_order": "antiferromagnetic"}, "notes_on_the_results": {"notes": ["Those differ slightly, which adds to the error of any difference between the runs, and can by itself fail a check.", "The slab, or the cell that it's set against, may not have kept the crystal's state of spins and orbitals. So its figures are unreliable, and none is given as a value."], "on_the_method": {"known_error": "None applies, since it gives no value."}}, "run_times": {"this_property": ["The learned potential PET-OMat, first guess at the structure, which DFT may not use (72 atoms): 15 s on 4 vCPUs (AMD EPYC).", "The learned potential PET-OMat, screening and relaxations of candidate slabs, 6 runs: from 12 s (at most 96 atoms) to 23 min (at most 200 atoms, 7 faces) on 16 vCPUs (AMD EPYC), summing to 51 min.", "r²SCAN+U single point, 11 runs (spin-polarised): from 27 s (72 atoms, 18 k-points) to 37 min (216 atoms, 6 k-points, cell with vacuum) on 16 vCPUs (AMD EPYC), summing to 1.9 h.", "r²SCAN+U relaxation in a fixed cell, 5 runs (spin-polarised): from 3.8 min (72 atoms, 18 k-points, 7 steps) to 32 min (144 atoms, 4 k-points, cell with vacuum, 17 steps) on 16 vCPUs (AMD EPYC), summing to 56 min.", "r²SCAN+U relaxation in a fixed cell (144 atoms, 12 k-points, spin-polarised, cell with vacuum, 7 steps): 29 min on 32 vCPUs (AMD EPYC).", "r²SCAN+U relaxation in a fixed cell, with its SCF unconverged, 2 runs (144 atoms, 4 k-points, spin-polarised, cell with vacuum): 22 to 24 min each on 32 vCPUs (AMD EPYC).", "r²SCAN+U relaxation in a fixed cell, 2 runs (144 atoms, 4 k-points, spin-polarised, cell with vacuum): 5.4 h (9 steps) and 6.8 h (33 steps) on 32 vCPUs.", "r²SCAN+U single point with band energies, 2 runs (72 atoms, bands at 1 k-point, spin-polarised): 24 s (8 k-points) and 26 s (12 k-points) on 16 vCPUs (AMD EPYC).", "HSE06 single point with band energies (72 atoms, 8 k-points, bands at 1 k-point, spin-polarised): 2.7 min on 32 vCPUs (AMD EPYC).", "Together these used 491 vCPU-hours.", "These runs were for 4 cuts of its faces together."]}}